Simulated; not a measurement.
{"material": "BiGaO₃/LaAl₀.₇₅In₀.₂₅O₃ on DyScO₃(001)", "family": "junctions of perovskite oxides", "design": {"substrate": "DyScO3", "face": "001", "first": "BiGaO3", "second": "LaAl0.75In0.25O3"}, "junction": "BiGaO₃/LaAl₀.₇₅In₀.₂₅O₃ on DyScO₃(001)", "structure": "perovskite", "substrate": "DyScO₃", "face": "(001)", "method": {"program": "dft", "version": "0.2.0 for most permittivities and relaxations of superlattices", "settings": "PAW at 520 eV. Each layer is relaxed in r²SCAN as a strained bulk crystal. Its band edges are those of a dielectric-dependent hybrid, which is PBE0 with its share of exact exchange set once to the inverse of the layer's electronic permittivity in r²SCAN. r²SCAN adds the shifts from a finer k-mesh and from spin–orbit coupling. The potentials at the atoms of an r²SCAN superlattice line up the two layers, whose middles are held while the interfaces relax, and the barriers are the mean of its two interfaces'."}, "check_against_measurements": {"summary": "The barrier for holes was compared with five measured junctions (Schafranek et al., 2011; Treske et al., 2015; Baniecki et al., 2017; Kim et al., 2019; Hoffmann et al., 2026), which are too few for a verdict. Two of the five are photoemission values that their authors think 0.3 and 0.4 eV too small, and two more junctions were left out since laboratories disagree. Its mean error was 0.58 eV in a value, more than the measured values' mean size of 0.34 eV, and 0.43 eV in a change between two junctions, which beats predicting no change (0.73 eV) only through one of the five. Two barriers calculated as 1.1 eV were measured as 0.16 and 0.30 eV, and one calculated as −0.54 eV as 0.15 eV. HSE06, which hadn't been chosen beforehand, did better on the same five, with 0.37 eV in a value and 0.16 eV in a change. The barrier for electrons did worse than predicting no change, with a mean error of 1.2 eV on six junctions, whose values were derived from valence offsets and gaps, or from tunnelling fits that their authors call underestimates (Kim et al., 2017 and 2019; Cho et al., 2021). Alloys and the gaps are unchecked.", "properties": {"barrier for holes": {"bar": "missed, with too few cases, an error in a change of 0.43 eV, against a bar of 0.35 and 0.73 for predicting no change, and an error in a value of 0.58 eV, against a bar of 0.17", "least_change_taken_as_resolved": "0.75 eV"}}, "failed": {"barrier for electrons": "an error in a change of 0.83 eV, against a bar of 0.13 and 0.27 for predicting no change"}}, "warnings": "An alloy is one small ordered cell, the interfaces are undoped, and the atoms don't vibrate. Whether a layer could be grown, or would relax its strain, separate or take another structure, is untested. Each bulk layer keeps a centre of inversion, so a ferroelectric is calculated unpolarised. The superlattice's free planes can polarise. In five junctions with a titanate, barring their moves in the plane changed the r²SCAN line-up by up to 0.05 eV. Relaxed in the DFT code's r²SCAN, eleven alloys' lattice constants lay from 0.1% below to 0.8% above the interpolated ones, so an alloy's strains can be out by that much. Two B cations in equal amounts are in rock-salt order, whose gap may be far from a random alloy's. The layers share an AO plane at one interface and a BO₂ plane at the other, and the barriers are the mean of the two. Those planes leave no charge even where the cations' valences differ, so any electron gas is left out.", "definitions": "The barrier for electrons is the second layer's conduction edge less the first's, and that for holes is the first's valence edge less the second's. Of the four methods, the last is the result, and the only one that the check against measurements speaks of. The substrate only sets the lattice in the plane. Strain is positive under tension, against a lattice that in an alloy is interpolated linearly between calculated ones.", "barriers_from_the_first_layer_into_the_second_eV": {"r²SCAN": {"electrons": 1.202, "holes": 0.399}, "HSE06": {"electrons": 1.476, "holes": 0.628}, "dielectric-dependent hybrid": {"electrons": 1.634, "holes": 0.948}, "that hybrid with spin–orbit coupling": {"electrons": 2.303, "holes": 0.913}}, "calculated_alignment": "straddling (type I)", "layers": [{"material": "BiGaO₃", "is_an_ordered_model_of_an_alloy": false, "strains_along_the_cell_vectors_in_the_plane_percent": [1.49, 1.49], "principal_strains_in_the_plane_percent": [1.49, 1.49], "strain_along_the_growth_percent": -1.66, "mean_bonds_A": {"Ga–O": 2.009}, "mean_B_O_B_angles_degrees": {"in the plane": 152.3, "across the plane": 150.2}, "electronic_permittivity_r2scan": 6.26, "share_of_exact_exchange": 0.16, "orbitals_of_the_edges_r2scan": {"valence": {"O 2p": 0.827, "Bi 6s": 0.158}, "conduction": {"O 2s": 0.119, "O 2p": 0.192, "Bi 6p": 0.686}}, "gap_eV": {"r²SCAN": 3.049, "HSE06": 3.654, "dielectric-dependent hybrid": 3.726, "that hybrid with spin–orbit coupling": 3.096}, "structure_before_relaxing_A": {"symbols": ["O", "O", "O", "O", "O", "O", "O", "O", "O", "O", "O", "O", "Ga", "Ga", "Ga", "Ga", "Bi", "Bi", "Bi", "Bi"], "cell": [[5.567, 0.0, 0.0], [0.0, 5.567, 0.0], [0.0, 0.0, 7.688242]], "positions": [[1.252575, 1.530925, -0.192205], [4.036075, 1.252575, 0.192205], [1.530925, 4.314425, -0.192205], [4.314425, 4.036075, 0.192205], [0.278351, 0.0, 1.92206], [2.505149, 2.7835, 1.92206], [1.252575, 1.530925, 4.036326], [4.036075, 1.252575, 3.651916], [1.530925, 4.314425, 4.036326], [4.314425, 4.036075, 3.651916], [-0.278351, 0.0, 5.766181], [3.061851, 2.7835, 5.766181], [0.0, 0.0, 0.0], [2.7835, 2.7835, 0.0], [0.0, 0.0, 3.844121], [2.7835, 2.7835, 3.844121], [2.7835, 0.0, 1.92206], [0.0, 2.7835, 1.92206], [2.7835, 0.0, 5.766181], [0.0, 2.7835, 5.766181]]}, "structure_after_relaxing_A": {"symbols": ["O", "O", "O", "O", "O", "O", "O", "O", "O", "O", "O", "O", "Ga", "Ga", "Ga", "Ga", "Bi", "Bi", "Bi", "Bi"], "cell": [[5.567, 0.0, 0.0], [0.0, 5.567, 0.0], [0.0, 0.0, 7.628127]], "positions": [[1.139185, 1.628681, 7.288741], [3.922685, 1.154819, 0.339386], [1.644315, 4.412181, 7.288741], [4.427815, 3.938319, 0.339386], [0.489076, 0.133057, 1.907032], [2.294424, 2.916557, 1.907032], [1.139185, 1.628681, 4.15345], [3.922685, 1.154819, 3.474677], [1.644315, 4.412181, 4.15345], [4.427815, 3.938319, 3.474677], [5.077924, -0.133057, 5.721095], [3.272576, 2.650443, 5.721095], [0.0, -0.0, 0.0], [2.7835, 2.7835, 0.0], [-0.0, -0.0, 3.814064], [2.7835, 2.7835, 3.814064], [2.822509, -0.239638, 1.907032], [-0.039009, 2.543862, 1.907032], [2.744491, 0.239638, 5.721095], [0.039009, 3.023138, 5.721095]]}}, {"material": "LaAl₀.₇₅In₀.₂₅O₃", "is_an_ordered_model_of_an_alloy": true, "strains_along_the_cell_vectors_in_the_plane_percent": [1.55, 1.55], "principal_strains_in_the_plane_percent": [1.55, 1.55], "strain_along_the_growth_percent": -0.71, "mean_bonds_A": {"In–O": 2.122, "Al–O": 1.939}, "mean_B_O_B_angles_degrees": {"in the plane": 160.5, "across the plane": 160.1}, "electronic_permittivity_r2scan": 4.38, "share_of_exact_exchange": 0.228, "orbitals_of_the_edges_r2scan": {"valence": {"O 2p": 0.934, "La 5p": 0.011, "La 5d": 0.041, "La 4f": 0.01}, "conduction": {"O 2s": 0.032, "O 2p": 0.05, "La 5d": 0.566, "La 4f": 0.347}}, "gap_eV": {"r²SCAN": 4.65, "HSE06": 5.758, "dielectric-dependent hybrid": 6.308, "that hybrid with spin–orbit coupling": 6.311}, "structure_before_relaxing_A": {"symbols": ["O", "O", "O", "O", "O", "O", "O", "O", "O", "O", "O", "O", "In", "Al", "Al", "Al", "La", "La", "La", "La"], "cell": [[5.567, 0.0, 0.0], [0.0, 5.567, 0.0], [0.0, 0.0, 7.680765]], "positions": [[1.252575, 1.530925, -0.192037], [4.036075, 1.252575, 0.192037], [1.530925, 4.314425, -0.192037], [4.314425, 4.036075, 0.192037], [0.278324, 0.0, 1.920191], [2.505176, 2.7835, 1.920191], [1.252575, 1.530925, 4.032419], [4.036075, 1.252575, 3.648345], [1.530925, 4.314425, 4.032419], [4.314425, 4.036075, 3.648345], [-0.278324, 0.0, 5.760573], [3.061824, 2.7835, 5.760573], [0.0, 0.0, 0.0], [2.7835, 2.7835, 0.0], [0.0, 0.0, 3.840382], [2.7835, 2.7835, 3.840382], [2.7835, 0.0, 1.920191], [0.0, 2.7835, 1.920191], [2.7835, 0.0, 5.760573], [0.0, 2.7835, 5.760573]]}, "structure_after_relaxing_A": {"symbols": ["O", "O", "O", "O", "O", "O", "O", "O", "O", "O", "O", "O", "In", "Al", "Al", "Al", "La", "La", "La", "La"], "cell": [[5.567, 0.0, 0.0], [0.0, 5.567, 0.0], [0.016729, -0.063077, 7.697156]], "positions": [[1.227454, 1.685416, 7.470131], [3.813458, 1.201126, 0.23063], [1.770271, 4.302797, 7.466526], [4.356275, 3.818507, 0.227024], [0.346073, -0.026469, 2.060415], [2.459874, 2.82693, 1.960883], [1.432165, 1.343193, 4.05991], [4.205996, 1.393209, 3.605554], [1.377733, 4.110714, 4.091602], [4.151564, 4.16073, 3.637246], [5.237656, -0.036608, 5.636741], [3.123855, 2.676993, 5.736273], [0.0, 0.0, 0.0], [2.7835, 2.7835, 0.0], [0.008364, -0.031539, 3.848578], [2.791864, 2.751961, 3.848578], [2.790499, -0.100594, 1.98683], [0.01624, 2.717226, 1.990755], [2.79323, 0.037517, 5.710326], [0.000489, 2.786697, 5.7064]]}}], "superlattice": {"thicknesses_A": {"BiGaO₃": 21.0, "LaAl₀.₇₅In₀.₂₅O₃": 25.0}, "atoms_held": [1, 3, 6, 8, 11, 14, 17, 20, 23, 26, 29, 31, 34, 36, 39, 42, 45, 48, 51, 53, 56, 59, 63, 66, 70, 73, 76, 79, 82, 85, 89, 92, 95, 98, 102, 105, 108, 111, 115, 118], "structure_before_relaxing_A": {"symbols": ["O", "O", "O", "O", "O", "O", "O", "O", "O", "O", "O", "O", "O", "O", "O", "O", "O", "O", "O", "O", "O", "O", "O", "O", "O", "O", "O", "O", "O", "O", "O", "O", "O", "Ga", "Ga", "Ga", "Ga", "Ga", "Ga", "Ga", "Ga", "Ga", "Ga", "Ga", "Bi", "Bi", "Bi", "Bi", "Bi", "Bi", "Bi", "Bi", "Bi", "Bi", "Bi", "O", "O", "O", "O", "O", "O", "O", "O", "O", "O", "O", "O", "O", "O", "O", "O", "O", "O", "O", "O", "O", "O", "O", "O", "O", "O", "O", "O", "O", "O", "O", "O", "O", "O", "O", "O", "O", "O", "O", "In", "In", "In", "Al", "Al", "Al", "Al", "Al", "Al", "Al", "Al", "Al", "Al", "La", "La", "La", "La", "La", "La", "La", "La", "La", "La", "La", "La", "La"], "cell": [[5.567, 0.0, 0.0], [0.0, 5.567, 0.0], [0.054369, -0.205, 45.993106]], "positions": [[1.193554, 1.423681, 45.65372], [1.139185, 1.628681, 7.288741], [1.139185, 1.628681, 14.916868], [3.922685, 1.154819, 7.967513], [3.922685, 1.154819, 15.59564], [1.698684, 4.207181, 45.65372], [1.644315, 4.412181, 7.288741], [1.644315, 4.412181, 14.916868], [4.427815, 3.938319, 7.967513], [4.427815, 3.938319, 15.59564], [0.489076, 0.133057, 1.907032], [0.489076, 0.133057, 9.535159], [0.489076, 0.133057, 17.163286], [2.294424, 2.916557, 1.907032], [2.294424, 2.916557, 9.535159], [2.294424, 2.916557, 17.163286], [1.139185, 1.628681, 4.15345], [1.139185, 1.628681, 11.781577], [1.139185, 1.628681, 19.409704], [3.922685, 1.154819, 3.474677], [3.922685, 1.154819, 11.102804], [3.922685, 1.154819, 18.730931], [1.644315, 4.412181, 4.15345], [1.644315, 4.412181, 11.781577], [1.644315, 4.412181, 19.409704], [4.427815, 3.938319, 3.474677], [4.427815, 3.938319, 11.102804], [4.427815, 3.938319, 18.730931], [5.077924, 5.433943, 5.721095], [5.077924, 5.433943, 13.349222], [3.272576, 2.650443, 5.721095], [3.272576, 2.650443, 13.349222], [3.272576, 2.650443, 20.977349], [0.0, 0.0, -0.0], [5.567, 0.0, 7.628127], [5.567, 0.0, 15.256254], [2.7835, 2.7835, 7.628127], [2.7835, 2.7835, 15.256254], [5.567, 0.0, 3.814064], [5.567, 0.0, 11.442191], [5.567, 0.0, 19.070318], [2.7835, 2.7835, 3.814064], [2.7835, 2.7835, 11.442191], [2.7835, 2.7835, 19.070318], [2.822509, 5.327362, 1.907032], [2.822509, 5.327362, 9.535159], [2.822509, 5.327362, 17.163286], [5.527991, 2.543862, 1.907032], [5.527991, 2.543862, 9.535159], [5.527991, 2.543862, 17.163286], [2.744491, 0.239638, 5.721095], [2.744491, 0.239638, 13.349222], [0.039009, 3.023138, 5.721095], [0.039009, 3.023138, 13.349222], [0.039009, 3.023138, 20.977349], [1.214907, 1.732724, 22.674613], [1.231636, 1.669647, 30.371769], [1.248365, 1.60657, 38.068925], [3.81764, 1.185357, 23.132268], [3.834369, 1.12228, 30.829424], [3.851098, 1.059203, 38.52658], [3.813458, 1.201126, 0.23063], [1.757724, 4.350105, 22.671008], [1.774453, 4.287028, 30.368164], [1.791182, 4.223951, 38.06532], [4.360457, 3.802738, 23.128662], [4.377186, 3.739661, 30.825818], [4.393915, 3.676584, 38.522974], [4.356275, 3.818507, 0.227024], [0.350255, -0.042238, 24.962053], [0.366984, -0.105315, 32.659209], [0.383713, -0.168392, 40.356365], [2.464056, 2.811161, 24.862521], [2.480785, 2.748084, 32.559677], [2.497514, 2.685007, 40.256833], [1.436347, 1.327424, 26.961548], [1.453076, 1.264347, 34.658704], [1.469805, 1.20127, 42.35586], [4.210178, 1.37744, 26.507192], [4.226907, 1.314363, 34.204348], [4.243636, 1.251286, 41.901504], [1.381915, 4.094945, 26.99324], [1.398644, 4.031868, 34.690396], [1.415373, 3.968791, 42.387552], [4.155746, 4.144961, 26.538884], [4.172475, 4.081884, 34.23604], [4.189204, 4.018807, 41.933196], [5.225109, 0.0107, 20.841223], [5.241838, -0.052377, 28.538379], [5.258567, -0.115454, 36.235535], [5.275296, -0.178531, 43.932691], [3.128037, 2.661224, 28.637911], [3.144766, 2.598147, 36.335067], [3.161495, 2.53507, 44.032223], [5.571182, -0.015769, 22.901638], [5.587911, -0.078846, 30.598794], [5.60464, -0.141923, 38.29595], [2.787682, 2.767731, 22.901638], [2.804411, 2.704654, 30.598794], [2.82114, 2.641577, 38.29595], [2.7835, 2.7835, 0.0], [5.579546, -0.047308, 26.750216], [5.596275, -0.110385, 34.447372], [5.613004, -0.173462, 42.144528], [2.796046, 2.736192, 26.750216], [2.812775, 2.673115, 34.447372], [2.829504, 2.610038, 42.144528], [2.794681, 5.450637, 24.888468], [2.81141, 5.38756, 32.585624], [2.828139, 5.324483, 40.28278], [5.587422, 2.701457, 24.892393], [5.604151, 2.63838, 32.589549], [0.05388, 2.575303, 40.286705], [2.780683, 0.084825, 20.914808], [2.797412, 0.021748, 28.611964], [2.814141, -0.041329, 36.30912], [2.83087, -0.104406, 44.006276], [5.571671, 2.770928, 28.608038], [5.5884, 2.707851, 36.305194], [5.605129, 2.644774, 44.00235]]}, "structure_after_relaxing_A": {"symbols": ["O", "O", "O", "O", "O", "O", "O", "O", "O", "O", "O", "O", "O", "O", "O", "O", "O", "O", "O", "O", "O", "O", "O", "O", "O", "O", "O", "O", "O", "O", "O", "O", "O", "Ga", "Ga", "Ga", "Ga", "Ga", "Ga", "Ga", "Ga", "Ga", "Ga", "Ga", "Bi", "Bi", "Bi", "Bi", "Bi", "Bi", "Bi", "Bi", "Bi", "Bi", "Bi", "O", "O", "O", "O", "O", "O", "O", "O", "O", "O", "O", "O", "O", "O", "O", "O", "O", "O", "O", "O", "O", "O", "O", "O", "O", "O", "O", "O", "O", "O", "O", "O", "O", "O", "O", "O", "O", "O", "O", "In", "In", "In", "Al", "Al", "Al", "Al", "Al", "Al", "Al", "Al", "Al", "Al", "La", "La", "La", "La", "La", "La", "La", "La", "La", "La", "La", "La", "La"], "cell": [[5.567, 0.0, 0.0], [0.0, 5.567, 0.0], [0.054369, -0.205, 45.993106]], "positions": [[1.501161, 1.224784, 45.648107], [1.139185, 1.628681, 7.288741], [1.149108, 1.617443, 14.893239], [3.922685, 1.154819, 7.967513], [3.932522, 1.152744, 15.583097], [1.437708, 3.954915, 45.633445], [1.644315, 4.412181, 7.288741], [1.651055, 4.411523, 14.913078], [4.427815, 3.938319, 7.967513], [4.435519, 3.930474, 15.585161], [0.354208, 0.231558, 1.866174], [0.489076, 0.133057, 9.535159], [0.495564, 0.120847, 17.132404], [2.428384, 3.006789, 1.82616], [2.294424, 2.916557, 9.535159], [2.303645, 2.908739, 17.139466], [1.264703, 1.544998, 4.170137], [1.139185, 1.628681, 11.781577], [1.151177, 1.616693, 19.401914], [4.128416, 1.413528, 3.424536], [3.922685, 1.154819, 11.102804], [3.92946, 1.147709, 18.712719], [1.504738, 4.326611, 4.159526], [1.644315, 4.412181, 11.781577], [1.651621, 4.396761, 19.333537], [4.204991, 4.195242, 3.42165], [4.427815, 3.938319, 11.102804], [4.439728, 3.902397, 18.730745], [5.085664, 5.442987, 5.726307], [5.077924, 5.433943, 13.349222], [3.256897, 2.654955, 5.722932], [3.272576, 2.650443, 13.349222], [3.266104, 2.691042, 20.988588], [0.056824, -0.016502, -0.066041], [5.567, 0.0, 7.628127], [5.563058, 0.001578, 15.239359], [2.7835, 2.7835, 7.628127], [2.782299, 2.771363, 15.24676], [5.563567, 0.012666, 3.807632], [5.567, 0.0, 11.442191], [5.583375, -0.016918, 19.006257], [2.766065, 2.796319, 3.787803], [2.7835, 2.7835, 11.442191], [2.767982, 2.766438, 19.05977], [2.88609, 5.199261, 1.858016], [2.822509, 5.327362, 9.535159], [2.800464, 5.299912, 17.144878], [5.431124, 2.42479, 1.85847], [5.527991, 2.543862, 9.535159], [5.506261, 2.542215, 17.149694], [2.719411, 0.223075, 5.710862], [2.744491, 0.239638, 13.349222], [0.057849, 2.998484, 5.710764], [0.039009, 3.023138, 13.349222], [-0.020167, 3.005659, 20.936994], [1.248297, 1.736096, 22.621931], [1.231636, 1.669647, 30.371769], [1.245866, 1.609239, 38.074246], [3.84029, 1.223459, 23.219539], [3.834369, 1.12228, 30.829424], [3.845209, 1.052649, 38.535868], [4.224329, 1.60019, 0.181513], [1.767384, 4.364957, 22.711869], [1.774453, 4.287028, 30.368164], [1.796342, 4.226755, 38.077339], [4.335951, 3.856817, 23.23265], [4.377186, 3.739661, 30.825818], [4.400264, 3.669049, 38.537804], [4.055022, 4.331592, 0.162345], [0.368036, 0.003028, 24.982081], [0.366984, -0.105315, 32.659209], [0.380511, -0.145642, 40.384827], [2.439046, 2.799234, 24.890905], [2.480785, 2.748084, 32.559677], [2.502196, 2.68003, 40.280589], [1.426273, 1.342844, 27.000876], [1.453076, 1.264347, 34.658704], [1.463067, 1.211718, 42.393853], [4.199146, 1.373038, 26.533839], [4.226907, 1.314363, 34.204348], [4.227349, 1.238324, 41.946104], [1.393789, 4.112307, 27.005544], [1.398644, 4.031868, 34.690396], [1.418913, 3.983379, 42.40712], [4.170652, 4.134175, 26.542884], [4.172475, 4.081884, 34.23604], [4.210207, 4.015579, 41.960584], [5.149783, -0.159937, 20.869006], [5.235833, -0.065856, 28.546878], [5.258567, -0.115454, 36.235535], [5.279817, -0.136757, 44.023991], [3.129464, 2.671042, 28.649963], [3.144766, 2.598147, 36.335067], [3.162086, 2.622174, 44.045957], [5.571564, 0.01812, 22.924083], [5.587911, -0.078846, 30.598794], [5.605041, -0.143356, 38.311781], [2.800879, 2.794082, 22.973876], [2.804411, 2.704654, 30.598794], [2.821941, 2.640238, 38.308022], [2.726072, 2.785462, -0.084515], [5.588442, -0.037176, 26.766777], [5.596275, -0.110385, 34.447372], [5.611276, -0.187333, 42.196475], [2.789762, 2.737414, 26.77396], [2.812775, 2.673115, 34.447372], [2.832182, 2.598081, 42.169565], [2.80524, 5.452527, 24.929413], [2.81141, 5.38756, 32.585624], [2.827681, 5.3253, 40.30854], [5.575161, 2.703416, 24.91928], [5.604151, 2.63838, 32.589549], [0.052707, 2.567259, 40.316657], [2.741564, 0.202408, 20.994093], [2.798434, 0.028901, 28.630139], [2.814141, -0.041329, 36.30912], [2.820684, -0.207216, 44.042625], [5.570509, 2.783265, 28.620843], [5.5884, 2.707851, 36.305194], [5.6227, 2.561097, 44.046185]]}}, "run_times": ["r²SCAN relaxation of a strained layer in the DFT code, 4 runs (20 atoms): 56 to 99 s each on 16 vCPUs (Intel Xeon).", "r²SCAN bands and permittivity of a strained layer in the DFT code, 2 runs (20 atoms): 86 to 120 s each on 16 vCPUs (Intel Xeon).", "r²SCAN, HSE06, dielectric-dependent hybrid and spin–orbit levels of a strained layer in the DFT code, 2 runs (20 atoms): 170 to 276 s each on 16 vCPUs (Intel Xeon).", "r²SCAN relaxation of the superlattice (120 atoms): 315 s on 16 vCPUs (Intel Xeon)."]}